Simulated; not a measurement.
{"formula": "Sc6Ir5Ge", "space_group": "Immm", "property": "Bader charges", "method": {"name": "r²SCAN, with Bader's analysis of the density", "program": "our DFT code", "known_error": "In our tests on over 100 crystals, our DFT code's and VASP's mean charges of an element differed by 0.01 e in the median, and by about 0.3 e at most, in perchlorates, where our DFT code's match a calculation with all the electrons."}, "notes": ["Sites are numbered by element in the order of the structure's list, and are given only where an element's atoms differ by 0.05 e or more.", "A Bader charge is not an oxidation state: in a salt it's usually smaller, and in an alloy it also counts how the atoms share the space.", "Our own script averages the atoms' charges, and gives any maximum of the density on a bond between two like atoms of a non-metal or metalloid to those atoms.", "Electrons between the atoms, as in an electride, count as an atom's unless the density has a maximum there.", "The values leave out spin–orbit coupling."], "values": {"mean_charges_e": {"Sc": 1.62, "Ir": -1.74, "Ge": -1.02}, "charges_of_unlike_sites_e": {"Ir1": -1.79, "Ir2": -1.67, "Ir3": -1.79}, "mean_basin_volumes_Å3": {"Sc": 9.7, "Ir": 24.7, "Ge": 21.4}}, "structure": {"cell": {"a": 4.587, "b": 6.417, "c": 13.802}, "sites": [["Sc", "4g", 0, 0.2453, 0], ["Sc", "8l", 0, 0.252, 0.3314], ["Ir", "2b", 0, 0.5, 0.5], ["Ir", "4i", 0, 0, 0.1663], ["Ir", "4j", 0.5, 0, 0.3324], ["Ge", "2c", 0.5, 0.5, 0]], "relaxed_in": "r²SCAN", "starting_structure": "a calculated one from the Alexandria database"}, "ground_state": {"method": "r²SCAN", "program": "our DFT code", "energy_above_hull_meV_per_atom": 66, "magnetic_order": "none"}, "run_times": {"this_property": ["Our DFT code, r²SCAN single point with Bader charges (12 atoms, 480 k-points): 11 s on 16 vCPUs (AMD EPYC)."]}}